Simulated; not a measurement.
{"formula": "CaTiWO6", "space_group": "P-31c", "property": "effective masses", "method": {"name": "r²SCAN without spin–orbit coupling or phonons, as the bare bands' conductivity masses, averaged over each edge's carriers at 300 K", "program": "The DFT code and BoltzTraP2 26.3.1"}, "notes": ["A carrier's mass is the harmonic mean over directions.", "The distance to the next band is the least at one k-point, among the states within 0.1 eV of the edge.", "Spin–orbit coupling on its heavy atoms can change the masses markedly.", "Coordinates of k are in the reciprocal axes of the conventional cell.", "The remaining notes are on the crystal's structure and ground state.", "In a wide-gap oxide of Ti, V, Nb, Ta, Mo or W, the gap in r²SCAN is typically 0 to 15% below the measured edge of absorption, by our tests."], "caution": "Some of these results are doubtful; see the notes after them.", "structure": {"cell": {"a": 5.125, "c": 9.985}, "sites": [["Ca", "2b", 0, 0, 0], ["Ti", "2c", "1/3", "2/3", 0.25], ["W", "2d", "2/3", "1/3", 0.25], ["O", "12i", 0.0057, 0.3752, 0.6435]], "relaxed_in": "r²SCAN", "starting_structure": "a calculated one from the Alexandria database"}, "values": {"electron_mass_mₑ": 13, "electron_masses_by_direction_mₑ": {"in the ab plane": 9.5, "along c": 36}, "electron_density_of_states_mass_mₑ": 21, "effective_density_of_conduction_states_at_300_K_per_cm3": 2.5e+21, "conduction_bottom_at": "M", "distance_to_the_next_conduction_band_eV": 0.0, "hole_mass_mₑ": 3.3, "hole_masses_by_direction_mₑ": {"in the ab plane": 3.9, "along c": 2.5}, "hole_density_of_states_mass_mₑ": 8.4, "effective_density_of_valence_states_at_300_K_per_cm3": 6.1e+20, "valence_top_at": "near k = (0.38, 0, 0)", "distance_to_the_next_valence_band_eV": 0.02}, "ground_state": {"method": "r²SCAN", "program": "dft", "energy_above_hull_meV_per_atom": 52, "magnetic_order": "none"}, "notes_on_the_results": {"notes": ["A check of the slopes at some points suggests that the interpolation makes the electrons about 11% too heavy."], "on_the_method": {"known_error": "We have no test on bands as narrow as its electrons' and holes', whose masses depend strongly on the functional, and whose real carriers often hop as small polarons."}}, "run_times": {"this_property": ["r²SCAN single point with band energies, 3 runs (18 atoms, 48 k-points): from 6 s (bands at 1 k-point) to 14 s (bands at 40 k-points) on 4 vCPUs (AMD EPYC), summing to 32 s.", "r²SCAN single point with band energies, 3 runs (18 atoms, 48 k-points): from 18 s (bands at 202 k-points) to 31 s (bands at 320 k-points) on 16 vCPUs (AMD EPYC), summing to 71 s.", "BoltzTraP2, band interpolation and Boltzmann transport (18 atoms, 16 bands, 236 irreducible k-points): 14 s on 4 vCPUs (AMD EPYC).", "Together these used 22 vCPU-minutes."]}}